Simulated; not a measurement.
{"formula": "RbVBr3", "space_group": "P6_3cm", "property": "effective masses", "method": {"name": "r²SCAN+U+rVV10 without spin–orbit coupling or phonons, as the bare bands' conductivity masses, averaged over each edge's carriers at 300 K", "program": "The DFT code and BoltzTraP2 26.3.1"}, "notes": ["A carrier's mass is the harmonic mean over directions.", "The distance to the next band is the least at one k-point, among the states within 0.1 eV of the edge.", "The moments are held in their order, which a real crystal may have lost at 300 K. Another order, even of nearly the same energy, can halve or double a heavy mass.", "These masses can depend strongly on the U, and with the same U two codes differed by a quarter in one of our tests. Real carriers in such a crystal may hop as small polarons, which are left out.", "Coordinates of k are in the reciprocal axes of the conventional cell.", "The remaining notes are on the crystal's structure and ground state.", "In our tests on five chlorides and bromides, the gap in r²SCAN with a U was up to 1.5 eV too narrow.", "r²SCAN+U+rVV10 can choose the wrong magnetic order, or give one to a crystal that really has none."], "caution": "Some of these results are doubtful; see the notes after them.", "structure": {"cell": {"a": 12.774, "c": 6.287}, "sites": [["Rb", "6c", 0.3342, 0, 0], ["V", "2a", 0, 0, 0.2056], ["V", "4b", "1/3", "2/3", 0.2742], ["Br", "6c", 0.1656, 0, 0.455], ["Br", "12d", 0.1679, 0.5008, 0.5245]], "relaxed_in": "r²SCAN+U+rVV10 (U = 1 eV on V)", "starting_structure": "a measured one from the Crystallography Open Database"}, "values": {"electron_mass_mₑ": 21, "electron_masses_by_direction_mₑ": {"in the ab plane": 23, "along c": 18}, "electron_density_of_states_mass_mₑ": 15, "effective_density_of_conduction_states_at_300_K_per_cm3": 1.4e+21, "conduction_bottom_at": "near k = (0.33, 0.31, 0.26)", "distance_to_the_next_conduction_band_of_its_spin_eV": 0.0, "hole_mass_mₑ": 8.8, "hole_masses_by_direction_mₑ": {"in the ab plane": 16, "along c": 4.6}, "hole_density_of_states_mass_mₑ": 8.6, "effective_density_of_valence_states_at_300_K_per_cm3": 6.3e+20, "valence_top_at": "A", "distance_to_the_next_valence_band_of_its_spin_eV": 0.0}, "ground_state": {"method": "r²SCAN+U+rVV10", "program": "dft", "energy_above_hull_meV_per_atom": 0, "magnetic_order": "antiferromagnetic"}, "notes_on_the_results": {"on_the_method": {"known_error": "We have no test on magnets or on bands as narrow as its electrons' and holes', whose masses depend strongly on the functional and the U, and whose real carriers often hop as small polarons."}}, "run_times": {"this_property": ["r²SCAN+U+rVV10 single point with band energies, 6 runs (30 atoms, 54 k-points, spin-polarised): from 44 s (bands at 1 k-point) to 9.4 min (bands at 320 k-points) on 16 vCPUs (AMD EPYC), summing to 27 min.", "BoltzTraP2, band interpolation and Boltzmann transport (30 atoms, 30 bands, 201 irreducible k-points): 9 s on 4 vCPUs (AMD EPYC).", "Together these used 7.2 vCPU-hours."]}}